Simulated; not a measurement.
{"material": "amorphous SiO₂/largely crystalline HfO₂ with an oxide layer of 50% Ca and 50% Ta", "family": "dipole layers between amorphous silica and largely crystalline hafnia", "design": {"dopant": "Ta", "codopant": "Ca", "share": 50}, "added_cations_1e14_per_cm2": {"Ca": 3.63, "Ta": 3.63}, "method": "Learned potentials made this structure. NEP89 quenched the two films, and PET-MAD relaxed them, and then, with every mass set to 25 u, melted the middle of the stack at 5000 K, held it at 3200 K for 4.5 ps, cooled it to 1400 K in 9 ps and then to 100 K, and relaxed it. r²SCAN at 500 eV (PAW, Γ point, dipole correction) then relaxed it for up to 12 steps, towards 0.12 eV/Å. Atoms tagged 0 stayed where the potentials put them, and those tagged 2 moved as one body. The undoped stacks' and crystalline oxides' values were calculated beforehand in the DFT code, with the same PAW files. A threshold shift is the vacuum step of a blank, which is the same stack with a layer of HfO₂, less this stack's.", "check_against_measurements": "This method missed its check: for six elements, differences between mean shifts were 0.32 V off, where 0.25 was allowed and predicting no change gives 0.44. That supports a large change's direction, and not its size. The other quantities are unchecked. No measured shift was compared for Ca.", "limits": "There is no silicon channel, gate metal or fixed charge, and the layer was put at the interface by hand. The potentials have no explicit long-range electrostatics. PET-MAD's energies favour large dipoles more than r²SCAN's do, so it probably exaggerates differences between layers. The slab's free faces can set its gap. The melt's height is fixed by an assumed volume for each oxide, which the added thickness mostly repeats.", "note": "This is one small glass. Its step scatters from glass to glass by 0.6 to 1.2 V, depending on the layer, so only the mean of many is a prediction. A state's shares are as the DFT code divides it among the atoms, and another division would give other shares.", "zero_of_the_shifts": "The blank only adds HfO₂ to HfO₂, which should shift nothing, yet its vacuum step lies 0.26 ± 0.05 V from that of the stack with no layer, for an unknown cause. So the zero of these shifts is unsure by about that much, and those from the blank were mostly more negative than the measured ones.", "threshold_shift_of_all_cells_V": {"mean": -0.554, "standard_error": 0.076, "cells": 128, "mean_from_the_stack_with_no_layer": -0.289}, "r2SCAN": {"vacuum_step_hafnia_less_silica_eV": -0.786, "slab_gap_eV": 4.395, "highest_filled_state_shares": {"Si": 0.04, "O": 0.93, "Hf": 0.01, "Ca": 0.01, "Ta": 0.0}, "lowest_empty_state_shares": {"Si": 0.02, "O": 0.44, "Hf": 0.29, "Ca": 0.01, "Ta": 0.24}, "threshold_shift_V": -1.009, "largest_force_left_eV_per_angstrom": 0.101, "dopants": {"Ca": {"effective_coordination_number": 4.94, "oxygen_bond_angstrom": 2.354, "share_of_its_oxygens_on_Si": 0.39, "share_of_its_oxygens_on_Hf": 0.39}, "Ta": {"effective_coordination_number": 4.3, "oxygen_bond_angstrom": 1.905, "share_of_its_oxygens_on_Si": 0.24, "share_of_its_oxygens_on_Hf": 0.52}}, "Si_O_Si_bridges": 44, "oxygens_on_one_Si": 8, "O_O_bonds": 0}, "structure_from_the_learned_potentials": {"cell_angstrom": [10.5, 10.5, 29.0], "elements": "Si O O Si O O Si O O O O O O O O O O O Si Si O Si O O O O Si Si O O Si O O Si Si O Si O Si Si O O O O Si Si O O O O O O O Si Si O O O Si Si Si O O Si O O O Si O O O Si O O O O Hf O O O O Hf O O O O Hf O O O O O O Hf O Hf O O Hf O O O O Hf Hf Hf Hf Hf O Hf Hf Hf Hf O Hf Hf Hf O Hf O O O O Hf O Hf O O O O O O O O O O Hf O O Hf O Hf O O O O Ca Ca O O O Ca Ta O O O O O Ta O Ta O O Ca Ta O", "tags": "0010011010001101100100001001101110110010011110000110110111001001011101011112112111121122221212222122122211212111212211221112211122121222112221121111111111111111111111", "positions_angstrom": [[9.808, 4.388, 5.955], [6.827, 3.411, 7.748], [8.313, 4.972, 11.374], [0.954, 9.727, 6.402], [6.502, 7.398, 5.406], [4.895, 7.093, 9.899], [2.946, 4.456, 9.045], [2.878, 5.903, 8.31], [0.36, 5.184, 10.171], [0.759, 0.532, 5.416], [5.803, 4.938, 5.958], [9.678, 7.114, 7.41], [1.359, 4.11, 12.691], [7.367, 1.109, 13.963], [9.866, 4.404, 7.569], [3.02, 8.436, 8.954], [10.328, 0.9, 11.764], [4.779, 7.23, 7.243], [6.358, 0.833, 6.39], [9.392, 1.609, 10.652], [8.28, 4.0, 5.56], [10.03, 7.358, 5.847], [0.396, 3.266, 5.462], [7.738, 0.859, 7.289], [6.235, 3.976, 10.296], [0.888, 8.255, 5.721], [6.811, 3.658, 6.152], [8.307, 6.593, 11.286], [6.631, 9.848, 11.061], [4.859, 0.7, 7.106], [0.136, 4.049, 8.984], [1.458, 6.64, 12.051], [6.186, 2.738, 19.762], [3.263, 0.778, 7.54], [5.779, 3.147, 8.996], [2.871, 4.687, 10.665], [3.914, 7.117, 8.586], [10.159, 9.804, 7.424], [5.597, 0.574, 10.796], [6.037, 6.415, 6.601], [4.265, 3.652, 8.567], [0.108, 0.212, 15.299], [5.768, 1.572, 9.52], [1.647, 3.663, 8.556], [1.457, 5.118, 11.44], [0.844, 1.93, 6.267], [7.196, 6.24, 7.76], [6.655, 10.052, 5.409], [10.175, 5.834, 5.28], [2.257, 0.445, 12.903], [10.06, 2.833, 9.861], [2.39, 1.992, 6.83], [1.549, 9.747, 10.644], [0.343, 7.415, 12.968], [7.415, 8.677, 5.803], [9.41, 7.115, 12.317], [8.054, 2.275, 11.271], [2.988, 0.77, 9.113], [9.21, 0.554, 7.936], [8.287, 7.394, 8.178], [1.04, 10.351, 12.081], [6.299, 2.237, 5.545], [8.869, 8.301, 5.159], [2.898, 9.792, 9.809], [10.222, 1.77, 7.467], [0.605, 9.014, 12.914], [6.566, 3.522, 12.919], [6.191, 1.993, 13.465], [7.6, 8.695, 7.446], [9.028, 0.488, 9.529], [2.43, 9.941, 7.07], [7.307, 3.714, 11.496], [9.738, 2.78, 19.484], [6.889, 7.085, 11.899], [4.45, 5.289, 18.501], [6.223, 9.071, 23.83], [6.329, 4.188, 18.263], [8.881, 8.433, 16.071], [2.725, 9.074, 23.832], [9.74, 0.372, 20.236], [5.848, 5.203, 16.435], [6.203, 9.679, 18.296], [4.448, 2.715, 17.763], [4.469, 6.669, 21.827], [8.056, 5.28, 18.249], [4.347, 9.947, 10.578], [4.468, 2.671, 23.404], [9.721, 6.632, 23.789], [0.971, 9.393, 22.018], [2.721, 3.819, 23.841], [2.824, 5.062, 16.52], [6.219, 1.378, 23.774], [10.124, 2.748, 16.095], [2.722, 0.008, 22.298], [0.964, 1.423, 21.819], [6.223, 0.009, 22.302], [4.467, 1.418, 21.818], [1.02, 0.238, 18.015], [9.723, 0.013, 22.304], [9.723, 9.076, 23.836], [9.714, 5.675, 20.335], [4.472, 9.391, 22.013], [7.972, 1.422, 21.822], [4.473, 7.925, 23.408], [0.924, 1.482, 19.687], [8.062, 1.536, 19.577], [0.969, 2.671, 23.408], [2.666, 4.148, 18.477], [6.216, 3.82, 23.831], [0.924, 6.644, 19.712], [8.06, 6.653, 19.659], [9.673, 3.882, 17.711], [7.974, 7.925, 23.409], [6.29, 5.521, 20.132], [6.22, 5.259, 22.307], [2.72, 5.26, 22.314], [4.476, 6.863, 19.697], [9.831, 7.481, 18.563], [0.972, 7.927, 23.413], [9.719, 1.38, 23.779], [2.794, 2.753, 19.958], [1.295, 2.697, 17.929], [2.594, 7.958, 19.594], [9.721, 5.262, 22.315], [7.975, 6.671, 21.826], [2.578, 9.448, 18.172], [7.817, 2.828, 17.781], [6.172, 0.203, 20.113], [7.972, 4.145, 22.021], [7.976, 9.394, 22.016], [2.716, 5.515, 20.19], [2.722, 6.632, 23.785], [4.345, 0.121, 18.315], [2.717, 1.378, 23.769], [0.971, 4.146, 22.026], [6.225, 6.629, 23.779], [4.463, 1.266, 16.289], [5.961, 10.492, 16.389], [4.467, 4.142, 22.016], [7.97, 2.673, 23.408], [9.719, 3.822, 23.841], [4.462, 1.62, 19.738], [2.61, 0.174, 20.12], [0.967, 6.674, 21.831], [4.402, 7.854, 17.751], [6.449, 7.945, 19.342], [2.681, 8.944, 14.385], [8.317, 0.216, 15.72], [4.944, 2.142, 14.529], [2.885, 0.015, 16.195], [8.462, 7.272, 9.788], [3.033, 2.463, 13.099], [5.511, 8.23, 11.339], [0.889, 5.117, 18.464], [5.283, 1.439, 12.124], [2.286, 2.421, 15.246], [9.95, 5.517, 16.372], [0.563, 7.042, 14.533], [4.302, 6.26, 16.478], [4.355, 8.353, 12.655], [1.056, 1.396, 16.255], [7.931, 0.091, 18.185], [1.489, 8.134, 16.991], [1.073, 4.575, 14.973], [10.253, 7.395, 16.541], [3.939, 7.168, 14.986]]}, "structure_after_r2SCAN": {"cell_angstrom": [10.5, 10.5, 29.0], "elements": "Si O O Si O O Si O O O O O O O O O O O Si Si O Si O O O O Si Si O O Si O O Si Si O Si O Si Si O O O O Si Si O O O O O O O Si Si O O O Si Si Si O O Si O O O Si O O O Si O O O O Hf O O O O Hf O O O O Hf O O O O O O Hf O Hf O O Hf O O O O Hf Hf Hf Hf Hf O Hf Hf Hf Hf O Hf Hf Hf O Hf O O O O Hf O Hf O O O O O O O O O O Hf O O Hf O Hf O O O O Ca Ca O O O Ca Ta O O O O O Ta O Ta O O Ca Ta O", "tags": "0010011010001101100100001001101110110010011110000110110111001001011101011112112111121122221212222122122211212111212211221112211122121222112221121111111111111111111111", "positions_angstrom": [[9.808, 4.388, 5.955], [6.827, 3.411, 7.748], [8.32, 5.031, 11.348], [0.954, 9.727, 6.402], [6.502, 7.398, 5.406], [4.9, 7.112, 9.89], [2.948, 4.456, 9.034], [2.878, 5.903, 8.31], [0.368, 5.243, 10.105], [0.759, 0.532, 5.416], [5.803, 4.938, 5.958], [9.678, 7.114, 7.41], [1.267, 4.183, 12.612], [7.261, 1.162, 13.814], [9.866, 4.404, 7.569], [3.007, 8.433, 8.936], [10.325, 0.949, 11.742], [4.779, 7.23, 7.243], [6.358, 0.833, 6.39], [9.383, 1.649, 10.635], [8.28, 4.0, 5.56], [10.03, 7.358, 5.847], [0.396, 3.266, 5.462], [7.738, 0.859, 7.289], [6.241, 4.023, 10.257], [0.888, 8.255, 5.721], [6.811, 3.658, 6.152], [8.299, 6.651, 11.278], [6.632, 9.906, 11.042], [4.859, 0.7, 7.106], [0.147, 4.067, 8.97], [1.491, 6.716, 11.957], [6.031, 2.878, 19.603], [3.263, 0.778, 7.54], [5.78, 3.163, 8.986], [2.867, 4.687, 10.653], [3.914, 7.117, 8.586], [10.159, 9.804, 7.424], [5.575, 0.603, 10.754], [6.037, 6.415, 6.601], [4.265, 3.652, 8.567], [-0.05, 0.376, 15.082], [5.772, 1.587, 9.474], [1.652, 3.658, 8.545], [1.444, 5.185, 11.378], [0.844, 1.93, 6.267], [7.196, 6.24, 7.76], [6.655, 10.052, 5.409], [10.175, 5.834, 5.28], [2.293, 0.522, 12.787], [10.078, 2.862, 9.854], [2.39, 1.992, 6.83], [1.521, 9.768, 10.593], [0.377, 7.478, 12.888], [7.415, 8.677, 5.803], [9.446, 7.197, 12.237], [8.051, 2.338, 11.231], [2.968, 0.785, 9.104], [9.21, 0.554, 7.936], [8.287, 7.394, 8.178], [1.046, 10.412, 12.027], [6.299, 2.237, 5.545], [8.869, 8.301, 5.159], [2.886, 9.795, 9.783], [10.222, 1.77, 7.467], [0.65, 9.076, 12.877], [6.531, 3.603, 12.856], [6.1, 2.084, 13.37], [7.6, 8.695, 7.446], [9.025, 0.514, 9.527], [2.43, 9.941, 7.07], [7.311, 3.776, 11.457], [9.586, 2.918, 19.3], [6.902, 7.138, 11.929], [4.29, 5.414, 18.325], [6.061, 9.238, 23.636], [6.172, 4.308, 18.108], [8.78, 8.512, 15.801], [2.563, 9.241, 23.638], [9.582, 0.507, 20.032], [5.697, 5.261, 16.261], [6.04, 9.819, 18.11], [4.296, 2.837, 17.609], [4.308, 6.836, 21.633], [7.892, 5.402, 18.078], [4.349, 9.959, 10.515], [4.306, 2.838, 23.21], [9.56, 6.799, 23.595], [0.81, 9.56, 21.824], [2.56, 3.986, 23.647], [2.669, 5.153, 16.351], [6.057, 1.545, 23.58], [10.012, 2.898, 15.919], [2.56, 0.175, 22.104], [0.802, 1.59, 21.625], [6.062, 0.176, 22.108], [4.306, 1.585, 21.624], [0.846, 0.36, 17.824], [9.561, 0.18, 22.11], [9.561, 9.243, 23.642], [9.555, 5.835, 20.141], [4.311, 9.558, 21.819], [7.81, 1.589, 21.628], [4.312, 8.092, 23.214], [0.763, 1.625, 19.502], [7.906, 1.664, 19.386], [0.807, 2.838, 23.215], [2.5, 4.281, 18.312], [6.055, 3.986, 23.637], [0.761, 6.788, 19.523], [7.896, 6.794, 19.472], [9.488, 4.018, 17.534], [7.813, 8.092, 23.215], [6.127, 5.677, 19.942], [6.058, 5.426, 22.114], [2.558, 5.427, 22.12], [4.309, 7.001, 19.503], [9.656, 7.608, 18.357], [0.81, 8.094, 23.22], [9.558, 1.547, 23.585], [2.636, 2.905, 19.798], [1.164, 2.809, 17.749], [2.435, 8.109, 19.421], [9.56, 5.429, 22.121], [7.813, 6.838, 21.632], [2.418, 9.588, 18.008], [7.66, 2.947, 17.613], [6.018, 0.347, 19.915], [7.811, 4.312, 21.827], [7.814, 9.561, 21.822], [2.548, 5.673, 19.992], [2.56, 6.799, 23.591], [4.185, 0.259, 18.132], [2.556, 1.544, 23.575], [0.809, 4.313, 21.832], [6.063, 6.796, 23.585], [4.286, 1.396, 16.139], [5.774, 10.607, 16.192], [4.305, 4.309, 21.822], [7.808, 2.84, 23.214], [9.557, 3.989, 23.647], [4.3, 1.768, 19.555], [2.448, 0.324, 19.92], [0.806, 6.84, 21.637], [4.229, 7.95, 17.552], [6.292, 8.085, 19.129], [2.702, 9.038, 14.287], [8.178, 0.25, 15.548], [4.848, 2.272, 14.407], [2.727, 0.112, 16.038], [8.433, 7.325, 9.782], [2.968, 2.588, 12.98], [5.533, 8.277, 11.318], [0.719, 5.248, 18.282], [5.205, 1.524, 12.027], [2.206, 2.502, 15.114], [9.768, 5.625, 16.195], [0.548, 7.066, 14.435], [4.165, 6.326, 16.314], [4.387, 8.46, 12.624], [0.914, 1.502, 16.086], [7.768, 0.216, 17.98], [1.341, 8.249, 16.837], [0.91, 4.637, 14.856], [10.121, 7.487, 16.369], [3.831, 7.192, 14.793]]}, "run_times": ["melt and quench of 2 cells with the learned potential PET-MAD, 64 runs (166 atoms): 2,098 to 5,606 s each on 4 vCPUs (AMD EPYC, Intel Xeon).", "r²SCAN relaxation, 128 runs (166 atoms): 123 to 838 s each on 16 vCPUs (AMD EPYC, Intel Xeon).", "HSE06 single point, 4 runs (166 atoms): 647 to 908 s each on 16 vCPUs (AMD EPYC, Intel Xeon)."]}